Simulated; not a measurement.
{"formula": "Ba3MnN3", "space_group": "P6_3/m", "property": "pair of antisites", "of": {"defect": "Ba and Mn on each other's sites", "charge": 0}, "method": {"name": "r²SCAN supercell, relaxed in a fixed cell", "program": "dft", "known_error": "It wasn't checked against measurement; in our tests larger cells changed it by up to 0.52 eV, and may change it by more where the two atoms aren't neighbours or leave their sites."}, "notes": ["The remaining notes are on the crystal's structure and ground state.", "r²SCAN can give a metal moments that are too large, or that the real one lacks, and can choose the wrong order."], "caution": "The crystal's structure or ground state is in some doubt; see the notes after the results.", "structure": {"cell": {"a": 8.192, "c": 5.48}, "sites": [["Ba", "6h", 0.3626, 0.0834, 0.25], ["Mn", "2c", "1/3", "2/3", 0.25], ["N", "6h", 0.1331, 0.6829, 0.25]], "relaxed_in": "r²SCAN", "starting_structure": "a calculated one from the Materials Project"}, "values": {"energy_to_exchange_two_nearby_atoms_eV": null}, "ground_state": {"method": "r²SCAN", "program": "dft", "energy_above_hull_meV_per_atom": 0, "magnetic_order": "antiferromagnetic"}, "notes_on_the_results": {"notes": ["Its energy isn't settled. The crystal itself has a lower form, into which the defect lets it relax. With both atoms back on their own sites, the supercell of 56 atoms relaxes to 4 meV per atom under the crystal, or 0.22 eV in all. There Ba has moved furthest, by 0.04 Å, and to within 0.1 Å the space group is P6_3/m. In a metal, so small a gain may come from the sampling of k-points. In a supercell of 56 atoms that repeats every 9.9 Å, the calculation gave 5.25 eV for the exchange of Ba–Mn (3.58 Å). The swap is set against the supercell relaxed without it, which lies 0.22 eV under the undistorted crystal. The cell's net moment changed by 1.98 μB. A lone swap's energy in this crystal may be very different, so nothing here counts as a value. A learned potential (PET-OMat) gave DFT its first guess.", "The remaining notes are on the crystal's structure and ground state.", "Without a U, r²SCAN may turn an insulating nitride with moments into a metal: in our tests HSE06 opened a gap of over 0.3 eV in 12 of 40 such metals."]}, "run_times": {"this_property": ["The learned potential PET-OMat, relaxations of a supercell with an antisite pair (56 atoms, 2 defect positions): 54 s on 16 vCPUs (AMD EPYC).", "r²SCAN relaxation in a fixed cell, 2 runs (56 atoms, 18 k-points, spin-polarised): 10 min (21 steps) and 11 min (15 steps) on 16 vCPUs (AMD EPYC).", "r²SCAN single point, 4 runs (spin-polarised): from 2.0 min (14 atoms, 480 k-points) to 27 min (56 atoms, 120 k-points) on 16 vCPUs (AMD EPYC), summing to 44 min.", "r²SCAN single point (14 atoms, 72 k-points, spin-polarised): 4.3 min on 4 vCPUs (AMD EPYC).", "Together these used 18 vCPU-hours.", "Its runs, timed or not, include those on the perfect crystal."]}}